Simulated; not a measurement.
{"formula": "Sr2ZnBiP", "space_group": "P2_1/m", "property": "point defect", "of": {"defect": "O on P's site"}, "method": {"name": "HSE06 supercell at one k-point, with the atoms held where r²SCAN+rVV10 left them after a search in PBEsol, and corrected for its size", "program": "VASP 6.6.1, with our DFT code for the band gap and the permittivities, and pydefect 0.10.1 for the correction"}, "notes": ["Charges from +1 to −1 were calculated, in a supercell of 50 atoms whose images lie 11.2 Å apart. There, at one mean-value k-point, away from Γ, VASP relaxed ten defect structures with PBEsol, and then, with r²SCAN+rVV10, the best at each charge that the defect held. A relaxation stops, often at its first step in the second functional, once it is predicted to gain under 4 meV more in the first or 8 meV in the second, and that gain is counted. One that runs out of steps may have up to 50 meV left. The size correction (after Kumagai and Oba) uses a static permittivity of 13 to 20 by axis.", "Only the nearest neighbours are listed, so longer bonds may be left out.", "The remaining notes are on the crystal's structure and ground state.", "Without spin–orbit coupling, the gap in r²SCAN+rVV10 of a compound of Pb, Bi or Po can be far wider than the real one, as it is in PbTe and Bi₂Te₃.", "With spin–orbit coupling a gap in r²SCAN+rVV10 is usually too narrow, so it needn't be nearer the real one than the gap without."], "caution": "Some of these results are doubtful; see the notes after them.", "structure": {"cell": {"a": 7.585, "b": 4.484, "c": 9.378, "beta": 106.74}, "sites": [["Sr", "2e", 0.1946, 0.25, 0.3932], ["Sr", "2e", 0.2259, 0.25, 0.9733], ["Zn", "2e", 0.5191, 0.25, 0.74], ["Bi", "2e", 0.6938, 0.25, 0.3014], ["P", "2e", 0.8286, 0.25, 0.8235]], "relaxed_in": "r²SCAN+rVV10", "starting_structure": "a calculated one from the Alexandria database"}, "values": {"host_band_gap_eV": 0.84, "stable_charges": [1, 0, -1], "transition_levels": [{"charges": "+1/0", "above_valence_band_eV": 0.53, "below_conduction_band_eV": 0.31}, {"charges": "0/-1", "above_valence_band_eV": 0.64, "below_conduction_band_eV": 0.2}]}, "ground_state": {"method": "r²SCAN+rVV10", "program": "our DFT code", "energy_above_hull_meV_per_atom": 3, "magnetic_order": "none"}, "notes_on_the_results": {"notes": ["VASP then ran HSE06 on three of the defect's structures and on the perfect cell, with the atoms held. Those are the states that were stable in r²SCAN or might become so, and the hybrid hasn't tested any other charge. The valence-band top is the perfect cell's highest level, moved by r²SCAN's step from its k-point to the true top, and the gap of 0.8 eV is HSE06's by our DFT code. These values leave out spin–orbit coupling, which narrows the ground state's gap by 0.14 eV.", "As the Fermi level rises through the gap, the defect's charge goes from +1 to 0, then −1. (+1/0) lies 0.53 eV above the valence-band top and 0.31 eV below the conduction-band bottom. (0/−1) lies 0.64 eV above the valence-band top and 0.20 eV below the conduction-band bottom.", "Counting from the valence-band top, the study from r²SCAN+rVV10's energies, in the same gap, has (+1/0) at 0.41 eV; (0/−1) at 0.60 eV.", "At a charge of +1, it has 1 Zn at 1.96 Å and 3 Sr at 2.52 to 2.55 Å, where P had 1 Zn at 2.25 Å and 5 Sr at 2.94 to 3.05 Å (of which 2 Sr are now 3.58 Å away), and lies 0.5 Å off the site. At a charge of 0, with one unpaired electron, it has 1 Zn at 2.02 Å and 3 Sr at 2.47 Å, where P had 1 Zn at 2.25 Å and 5 Sr at 2.94 to 3.05 Å (of which 2 Sr are now 3.62 Å away), and lies 0.5 Å off the site. At a charge of −1, it has 1 Zn at 2.11 Å and 3 Sr at 2.40 to 2.43 Å, where P had 1 Zn at 2.25 Å and 5 Sr at 2.94 to 3.05 Å (of which 2 Sr are now 3.79 to 3.84 Å away), and lies 0.7 Å off the site, and one Zn atom has moved 0.9 Å towards the defect's site.", "The charge 0 is stable by only 0.05 eV, which is within this method's error, so it may not be stable at all."], "on_the_method": {"known_error": "Twenty donors' levels were 0.13 eV from measured ones on average, but the eight deeper than 0.1 eV were 0.3 off and the worst 1.2."}}, "run_times": {"this_property": ["Our DFT code, r²SCAN single point, 2 runs (10 atoms): 10 s (36 k-points) and 22 s (120 k-points) on 4 vCPUs (AMD EPYC).", "Our DFT code, r²SCAN single point with band energies (10 atoms, 72 k-points, bands at 134 k-points): 13 s on 16 vCPUs (AMD EPYC).", "Our DFT code, r²SCAN single point with band energies, 2 runs (10 atoms, 72 k-points): 16 s (bands at 16 k-points) and 16 s (bands at 15 k-points) on 4 vCPUs (AMD EPYC).", "Our DFT code, HSE06 single point with band energies (10 atoms, 50 k-points, bands at 1 k-point): 1.7 min on 16 vCPUs (AMD EPYC).", "Our DFT code, r²SCAN single point with band energies (10 atoms, 72 k-points, bands at 4 k-points): 19 s on 4 vCPUs (Intel Xeon).", "Our DFT code, r²SCAN DFPT Γ-point phonons, permittivity and Born charges with their ground state (10 atoms, 120 k-points, further k-points of its own for the field's response): 1.9 min on 16 vCPUs (AMD EPYC).", "pydefect, finite-size charge corrections, 11 runs: 1 to 2 s each on 4 vCPUs, summing to 21 s.", "Its runs, timed or not, include those on the perfect crystal, and the semilocal search for the defect's structures."]}}